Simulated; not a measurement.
{"formula": "Zn3Sb4O6F6", "space_group": "I-43m", "property": "Bader charges", "method": {"name": "r²SCAN, with Bader's analysis of the density", "program": "our DFT code", "known_error": "In our tests on over 100 crystals, our DFT code's and VASP's mean charges of an element differed by 0.01 e in the median, and by about 0.3 e at most, in perchlorates, where our DFT code's match a calculation with all the electrons."}, "notes": ["A Bader charge is not an oxidation state: in a salt it's usually smaller, and in an alloy it also counts how the atoms share the space.", "Our own script averages the atoms' charges, and gives any maximum of the density on a bond between two like atoms of a non-metal or metalloid to those atoms.", "The values leave out spin–orbit coupling.", "The remaining notes are on the crystal's structure and ground state.", "The gap in r²SCAN is typically 20 to 30% too narrow, by our tests."], "structure": {"cell": {"a": 8.166}, "sites": [["Zn", "6b", 0, 0.5, 0.5], ["Sb", "8c", 0.1608, 0.1608, 0.1608], ["O", "12e", 0.2498, 0, 0], ["F", "12d", 0.25, 0.5, 0]], "relaxed_in": "r²SCAN", "starting_structure": "a measured one from the Crystallography Open Database"}, "values": {"mean_charges_e": {"Zn": 1.48, "Sb": 2.06, "O": -1.3, "F": -0.81}, "mean_basin_volumes_Å3": {"Zn": 8.3, "Sb": 20.2, "O": 13.9, "F": 13.8}}, "ground_state": {"method": "r²SCAN", "program": "our DFT code", "energy_above_hull_meV_per_atom": 0, "magnetic_order": "none"}, "run_times": {"this_property": ["Our DFT code, r²SCAN single point with Bader charges (19 atoms, 6×6×6 k-mesh): 14 s on 4 vCPUs (AMD EPYC)."]}}